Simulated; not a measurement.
{"material": "amorphous SiO₂/largely crystalline HfO₂ with an oxide layer of 50% Ce and 50% Yb, at 3.6×10¹⁴ cations/cm²", "family": "thinner and thicker dipole layers between amorphous silica and largely crystalline hafnia", "design": {"dopant": "Ce", "codopant": "Yb", "share": 50, "cations": 4}, "added_cations_1e14_per_cm2": {"Ce": 1.81, "Yb": 1.81}, "method": "Learned potentials made this structure. NEP89 quenched the two films, and PET-MAD relaxed them, and then, with every mass set to 25 u, melted the middle of the stack at 5000 K, held it at 3200 K for 4.5 ps, cooled it to 1400 K in 9 ps and then to 100 K, and relaxed it. r²SCAN in VASP at 420 eV (PAW, Γ point, dipole correction) then relaxed it for up to 12 steps, towards 0.12 eV/Å. Atoms tagged 0 stayed where the potentials put them, and those tagged 2 moved as one body. A threshold shift is the vacuum step of a blank, which is the same stack with a layer of HfO₂, less this stack's. The learned potential is poor for open 4f shells, so it melted Lu in place of Yb, and only the DFT relaxation tells the two apart. There Yb is trivalent, with its 4f electrons held in the core, so their levels are left out of the gap. Our DFT code has no PAW file of Eu, Gd or Yb with 4f in the core, so VASP calculated these cells. The undoped ones are our DFT code's. The blank's layer has as many cations as this one. What HSE06 adds to the blank is taken from a blank with eight. No cell was tested for whether bonds still join the silica to the hafnia.", "check_against_measurements": "At this dose the method failed its check. With La, Al and Y, mean shifts from the blank were 0.165 V off, where predicting no shift gives 0.166, though the three came out in the measured order. From the stack with no layer, which wasn't the check's zero, they were 0.05 V off. The measured values were interpolated or scaled from other doses, and the other elements and quantities are unchecked at this one. No measured shift was compared for Ce. No measured shift was compared for Yb.", "limits": "There is no silicon channel, gate metal or fixed charge, and the layer was put at the interface by hand. The potentials have no explicit long-range electrostatics. PET-MAD's energies favour large dipoles more than r²SCAN's do, so it probably exaggerates differences between layers. The slab's free faces can set its gap. The melt's height is fixed by an assumed volume for each oxide, which the added thickness mostly repeats.", "note": "This is one small glass. Its step scatters from glass to glass by 0.6 to 1.2 V, depending on the layer, so only the mean of many is a prediction. A state's shares are of its weight inside VASP's PAW spheres, and another division would give other shares.", "zero_of_the_shifts": "The blank only adds HfO₂ to HfO₂, which should shift nothing, yet its vacuum step lies 0.21 ± 0.05 V from that of the stack with no layer, for an unknown cause. So the zero of these shifts is unsure by about that much, and those from the blank were mostly more negative than the measured ones.", "threshold_shift_of_all_cells_V": {"mean": -0.228, "standard_error": 0.074, "cells": 122, "mean_from_the_stack_with_no_layer": -0.015}, "r2SCAN": {"vacuum_step_hafnia_less_silica_eV": -0.341, "slab_gap_eV": 1.443, "highest_filled_state_shares": {"O": 0.9, "Si": 0.0, "Hf": 0.09, "Ce": 0.01, "Yb": 0.01}, "lowest_empty_state_shares": {"O": 0.01, "Si": 0.0, "Hf": 0.0, "Ce": 0.98, "Yb": 0.0}, "threshold_shift_V": -1.04, "largest_force_left_eV_per_angstrom": 0.082, "dopants": {"Ce": {"effective_coordination_number": 4.58, "oxygen_bond_angstrom": 2.211, "share_of_its_oxygens_on_Si": 0.5, "share_of_its_oxygens_on_Hf": 0.5}, "Yb": {"effective_coordination_number": 4.12, "oxygen_bond_angstrom": 2.143, "share_of_its_oxygens_on_Si": 0.7, "share_of_its_oxygens_on_Hf": 0.3}}, "Si_O_Si_bridges": 41, "oxygens_on_one_Si": 14, "O_O_bonds": 0}, "structure_from_the_learned_potentials": {"cell_angstrom": [10.5, 10.5, 28.0], "elements": "O O Si O O O O O O O Si O O O Si Si O O Si Si O O Si Si O O Si O Si Si O Si Si Si Si Si O Si Si O Si O Si O O O O O Si O O O O O O Si O O O O O O O Si O O Si O O O O O Hf O O Hf O O O O O Hf Hf Hf O Hf O O O O Hf O O O Hf O O Hf Hf O O O O O O O Hf O O O Hf Hf Hf O O O O O O O O Hf O O O Hf Hf Hf O Hf O Hf O O Hf O O O O Hf Hf Hf O O O Ce O O Ce Yb O O Yb O O", "tags": "01011101001011010000100101111100011100000000010100001111011111011111100021121221221111222221221111221121121221112112212122112112122221121122122111111111111", "positions_angstrom": [[8.918, 8.432, 8.38], [2.789, 0.871, 14.281], [9.775, 1.052, 7.147], [8.379, 10.357, 10.428], [10.465, 8.993, 10.192], [6.115, 0.9, 11.18], [4.837, 8.443, 7.978], [0.03, 6.547, 11.099], [6.283, 1.078, 8.594], [0.777, 1.049, 6.559], [6.415, 7.797, 10.909], [5.702, 6.305, 5.55], [0.392, 3.87, 11.421], [5.342, 6.801, 10.05], [7.134, 6.383, 6.422], [3.321, 10.106, 15.156], [3.78, 4.45, 5.295], [2.109, 9.531, 5.435], [1.842, 8.138, 6.276], [5.511, 2.351, 7.949], [8.061, 7.613, 11.002], [2.535, 3.349, 7.249], [4.111, 5.93, 5.946], [7.846, 3.911, 10.419], [6.579, 3.515, 7.726], [8.919, 0.812, 15.216], [2.731, 2.425, 13.789], [3.648, 6.217, 12.882], [9.67, 7.932, 11.182], [9.439, 9.885, 9.32], [4.159, 5.885, 7.57], [8.142, 3.76, 7.448], [2.794, 3.078, 8.818], [8.192, 1.858, 14.163], [1.725, 3.203, 10.914], [10.054, 5.184, 11.899], [8.94, 2.442, 6.847], [2.239, 0.499, 6.133], [9.228, 8.556, 6.79], [8.087, 7.658, 6.02], [5.133, 6.892, 8.413], [8.111, 5.044, 6.423], [3.501, 2.99, 5.984], [4.367, 2.756, 9.017], [4.866, 2.257, 6.474], [8.959, 3.224, 14.149], [2.849, 6.98, 5.627], [6.265, 4.007, 10.58], [3.508, 9.333, 8.308], [3.264, 0.193, 7.414], [6.653, 6.576, 7.965], [2.259, 8.384, 7.845], [6.288, 9.14, 10.025], [2.622, 2.597, 12.119], [1.512, 3.07, 14.528], [5.623, 0.088, 9.834], [0.204, 7.961, 6.333], [2.688, 4.259, 10.049], [8.321, 2.42, 10.878], [6.005, 5.305, 13.176], [5.786, 7.832, 12.408], [8.329, 0.77, 12.858], [8.663, 4.085, 8.959], [7.756, 1.022, 11.346], [4.023, 10.167, 9.66], [8.544, 4.918, 11.478], [5.157, 6.64, 13.414], [1.705, 2.156, 9.625], [10.032, 8.591, 12.621], [9.102, 10.183, 6.538], [2.8, 1.732, 5.202], [9.939, 0.973, 8.767], [10.361, 8.017, 22.371], [5.07, 9.84, 18.981], [0.286, 8.462, 15.138], [6.86, 2.769, 22.374], [0.039, 5.176, 17.124], [1.613, 4.062, 22.746], [3.36, 1.294, 20.984], [1.362, 7.9, 18.493], [10.359, 9.268, 20.788], [3.361, 2.768, 22.372], [6.268, 8.833, 15.641], [10.264, 9.035, 18.736], [10.352, 2.493, 16.951], [9.419, 9.493, 14.295], [8.611, 1.623, 22.798], [3.36, 6.545, 20.986], [6.862, 6.544, 20.986], [8.609, 9.312, 22.746], [8.611, 5.432, 21.273], [8.572, 10.466, 19.163], [10.362, 6.546, 20.982], [1.61, 1.621, 22.796], [1.476, 1.271, 17.449], [7.775, 8.564, 14.48], [3.402, 4.894, 17.155], [10.236, 3.913, 18.671], [3.361, 8.018, 22.373], [5.11, 1.622, 22.797], [1.697, 10.465, 19.112], [1.668, 5.147, 19.15], [10.36, 1.295, 20.985], [2.698, 10.1, 16.701], [3.588, 7.48, 17.518], [5.111, 6.872, 22.798], [5.106, 6.076, 17.224], [6.86, 9.267, 20.789], [10.36, 4.019, 20.791], [6.96, 2.126, 17.095], [7.058, 9.017, 18.71], [8.696, 1.13, 17.378], [6.862, 8.017, 22.373], [1.724, 6.057, 15.375], [4.176, 3.15, 13.959], [5.106, 4.063, 22.746], [8.607, 4.064, 22.748], [5.126, 2.797, 18.854], [6.861, 1.295, 20.986], [3.224, 2.215, 17.035], [8.613, 6.871, 22.798], [5.11, 0.182, 21.273], [8.712, 7.902, 18.679], [6.611, 2.006, 14.366], [3.36, 4.018, 20.788], [3.319, 3.568, 18.702], [6.911, 3.733, 18.647], [1.609, 0.182, 21.271], [5.276, 5.424, 19.1], [5.11, 5.432, 21.274], [5.11, 9.312, 22.746], [8.609, 0.183, 21.273], [6.86, 4.017, 20.79], [10.371, 10.376, 17.246], [3.236, 9.154, 18.552], [1.609, 9.312, 22.744], [1.502, 2.609, 18.942], [8.556, 5.047, 19.167], [3.361, 9.266, 20.789], [10.361, 2.768, 22.374], [1.795, 6.23, 17.406], [1.61, 5.432, 21.274], [1.609, 6.872, 22.798], [8.653, 2.584, 18.838], [4.927, 10.31, 15.385], [1.568, 7.278, 13.777], [5.258, 7.123, 14.995], [2.984, 8.786, 14.324], [5.286, 2.556, 15.913], [4.726, 4.258, 12.003], [10.417, 5.55, 13.422], [6.281, 7.718, 17.346], [10.488, 4.237, 15.151], [7.369, 9.974, 16.959], [6.293, 4.529, 16.784]]}, "structure_after_r2SCAN": {"cell_angstrom": [10.5, 10.5, 28.0], "elements": "O O Si O O O O O O O Si O O O Si Si O O Si Si O O Si Si O O Si O Si Si O Si Si Si Si Si O Si Si O Si O Si O O O O O Si O O O O O O Si O O O O O O O Si O O Si O O O O O Hf O O Hf O O O O O Hf Hf Hf O Hf O O O O Hf O O O Hf O O Hf Hf O O O O O O O Hf O O O Hf Hf Hf O O O O O O O O Hf O O O Hf Hf Hf O Hf O Hf O O Hf O O O O Hf Hf Hf O O O Ce O O Ce Yb O O Yb O O", "tags": "01011101001011010000100101111100011100000000010100001111011111011111100021121221221111222221221111221121121221112112212122112112122221121122122111111111111", "positions_angstrom": [[8.918, 8.432, 8.38], [2.812, 0.901, 14.25], [9.775, 1.052, 7.147], [8.365, 10.353, 10.396], [10.481, 8.996, 10.168], [6.109, 0.876, 11.184], [4.837, 8.443, 7.978], [0.013, 6.522, 11.016], [6.283, 1.078, 8.594], [0.777, 1.049, 6.559], [6.426, 7.799, 10.885], [5.702, 6.305, 5.55], [0.384, 3.87, 11.403], [5.338, 6.796, 10.047], [7.134, 6.383, 6.422], [3.395, 10.115, 15.067], [3.78, 4.45, 5.295], [2.109, 9.531, 5.435], [1.842, 8.138, 6.276], [5.511, 2.351, 7.949], [8.066, 7.606, 10.962], [2.535, 3.349, 7.249], [4.111, 5.93, 5.946], [7.844, 3.914, 10.413], [6.579, 3.515, 7.726], [8.961, 0.826, 15.157], [2.772, 2.45, 13.748], [3.664, 6.249, 12.828], [9.675, 7.914, 11.139], [9.442, 9.885, 9.313], [4.159, 5.885, 7.57], [8.142, 3.76, 7.448], [2.794, 3.078, 8.818], [8.248, 1.87, 14.097], [1.712, 3.198, 10.898], [10.049, 5.189, 11.874], [8.94, 2.442, 6.847], [2.239, 0.499, 6.133], [9.228, 8.556, 6.79], [8.087, 7.658, 6.02], [5.133, 6.892, 8.413], [8.111, 5.044, 6.423], [3.501, 2.99, 5.984], [4.367, 2.756, 9.017], [4.866, 2.257, 6.474], [9.054, 3.214, 14.029], [2.849, 6.98, 5.627], [6.263, 4.025, 10.538], [3.508, 9.333, 8.308], [3.264, 0.193, 7.414], [6.653, 6.576, 7.965], [2.259, 8.384, 7.845], [6.289, 9.133, 9.989], [2.621, 2.584, 12.083], [1.566, 3.132, 14.47], [5.622, 0.08, 9.828], [0.204, 7.961, 6.333], [2.664, 4.265, 10.023], [8.29, 2.415, 10.858], [6.018, 5.352, 13.116], [5.798, 7.88, 12.381], [8.388, 0.746, 12.814], [8.663, 4.085, 8.959], [7.751, 1.009, 11.328], [4.016, 10.163, 9.66], [8.532, 4.911, 11.484], [5.164, 6.686, 13.372], [1.704, 2.147, 9.611], [10.026, 8.575, 12.572], [9.102, 10.183, 6.538], [2.8, 1.732, 5.202], [9.939, 0.973, 8.767], [10.455, 7.965, 22.245], [5.146, 9.823, 18.876], [0.386, 8.546, 15.026], [6.955, 2.717, 22.248], [0.131, 5.169, 17.076], [1.708, 4.01, 22.619], [3.455, 1.242, 20.858], [1.435, 7.882, 18.362], [10.454, 9.216, 20.662], [3.455, 2.716, 22.246], [6.332, 8.842, 15.58], [10.35, 9.019, 18.622], [10.43, 2.486, 16.866], [9.461, 9.524, 14.226], [8.705, 1.571, 22.672], [3.455, 6.493, 20.86], [6.956, 6.492, 20.859], [8.704, 9.26, 22.62], [8.706, 5.38, 21.147], [8.664, 10.435, 19.055], [10.456, 6.494, 20.856], [1.704, 1.569, 22.67], [1.548, 1.253, 17.352], [7.859, 8.55, 14.461], [3.505, 4.882, 17.053], [10.326, 3.867, 18.578], [3.455, 7.966, 22.247], [5.205, 1.57, 22.671], [1.778, 10.434, 18.998], [1.784, 5.104, 19.042], [10.455, 1.243, 20.859], [2.785, 10.083, 16.611], [3.676, 7.459, 17.46], [5.206, 6.82, 22.672], [5.189, 6.082, 17.154], [6.954, 9.215, 20.663], [10.454, 3.967, 20.665], [7.14, 2.233, 16.947], [7.148, 9.008, 18.604], [8.773, 1.122, 17.306], [6.956, 7.965, 22.246], [1.75, 6.081, 15.311], [4.218, 3.169, 13.894], [5.201, 4.011, 22.62], [8.702, 4.012, 22.622], [5.221, 2.795, 18.633], [6.955, 1.243, 20.86], [3.284, 2.204, 16.925], [8.708, 6.819, 22.672], [5.205, 0.129, 21.147], [8.798, 7.908, 18.512], [6.662, 2.032, 14.26], [3.455, 3.966, 20.662], [3.391, 3.544, 18.585], [7.024, 3.738, 18.529], [1.704, 0.13, 21.144], [5.384, 5.405, 19.001], [5.205, 5.38, 21.147], [5.204, 9.26, 22.62], [8.704, 0.131, 21.147], [6.955, 3.965, 20.664], [10.446, 10.378, 17.146], [3.316, 9.135, 18.458], [1.703, 9.26, 22.618], [1.59, 2.574, 18.841], [8.646, 5.014, 19.045], [3.455, 9.214, 20.662], [10.455, 2.716, 22.248], [1.892, 6.21, 17.327], [1.704, 5.38, 21.147], [1.704, 6.82, 22.672], [8.744, 2.55, 18.772], [5.002, 10.312, 15.269], [1.612, 7.31, 13.697], [5.273, 7.157, 14.946], [3.059, 8.82, 14.195], [5.362, 2.592, 15.868], [4.745, 4.277, 11.976], [10.43, 5.589, 13.378], [6.355, 7.72, 17.258], [10.529, 4.271, 15.103], [7.377, 10.027, 16.88], [6.359, 4.555, 16.664]]}, "run_times": ["melt and quench of 2 cells with the learned potential PET-MAD, 64 runs (155 atoms): 1,972 to 4,486 s each on 4 vCPUs (AMD EPYC, Intel Xeon).", "r²SCAN relaxation in VASP, 128 runs (155 atoms): 1,279 to 12,850 s each on 16 vCPUs (AMD EPYC, Intel Xeon).", "HSE06 single point in VASP, 4 runs (155 atoms): 1,274 to 2,523 s each on 16 vCPUs (AMD EPYC, Intel Xeon)."]}